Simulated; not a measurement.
{"formula": "Ce3Al", "space_group": "P6_3/mmc", "property": "magnetic order and moments", "units": {"net spin moment": "μB per formula unit", "spin moment of Ce": "μB"}, "notes": ["An atom's calculated moment is the spin within a sphere whose radius is about 0.4 of its shortest bond. That isn't what is measured: in an ionic crystal it leaves out part of the ion's spin, a tenth in one test. So no difference from a measured moment is worked out.", "The measured volume is a single paper's, mostly at room temperature, and other papers' can differ from it by 1 or 2%.", "A hybrid's magnetic order is among a few collinear orders from r²SCAN's search.", "A ground state's net spin moment is of the spins alone.", "A ground state's spin moment of Ce is of the spin within an atomic sphere.", "A ground state's magnetic order is among collinear orders.", "The starting structure is a measured one from the Crystallography Open Database, with 8 atoms in the primitive cell.", "Each ground state has the lowest of a few collinear magnetic orders, which needn't be the real crystal's.", "A method without structure_from relaxed the crystal itself. Its time sums all of its runs on this crystal, with any search of magnetic orders. A method with structure_from starts from that ground state, whose runs its time leaves out, and so does one with relaxed_again_from, which then relaxes the crystal by its own method. Runs on elements and free atoms, which many crystals share, are mostly left out too. Machines differ, so like runs' times can differ severalfold. K-points are counted before symmetry."], "calculated": {"the local density approximation": [{"method": "LDA", "program": "our DFT code", "values": {"magnetic order": "none", "net spin moment": 0.0, "spin moment of Ce": 0.0}, "volume_above_measured_percent": -19.2, "vCPU_hours": 0.9, "longest_run": "Our DFT code, LDA single point (8 atoms, 252 k-points, spin-polarised, light settings): 2.3 min on 4 vCPUs (AMD EPYC)"}], "GGAs": [{"method": "AM05", "program": "VASP 6.6.1", "values": {"magnetic order": "none", "net spin moment": 0.0, "spin moment of Ce": 0.0}, "volume_above_measured_percent": -16.1}, {"method": "BLYP", "program": "our DFT code", "qualified_as": {"magnetic order": "undecided"}, "values": {"magnetic order": "ferromagnetic", "net spin moment": 2.52, "spin moment of Ce": 0.73}, "volume_above_measured_percent": -3.3, "vCPU_hours": 11, "longest_run": "Our DFT code, BLYP single point (8 atoms, 175 k-points, spin-polarised, light settings): 14 min on 4 vCPUs (Intel Xeon)"}, {"method": "PBE", "program": "our DFT code", "qualified_as": {"magnetic order": "undecided"}, "values": {"magnetic order": "ferromagnetic", "net spin moment": 1.38, "spin moment of Ce": 0.38}, "volume_above_measured_percent": -11.3, "vCPU_hours": 6.9, "longest_run": "Our DFT code, PBE single point, with its SCF unconverged (8 atoms, 189 k-points, spin-polarised, light settings): 5.9 min on 4 vCPUs (AMD EPYC)"}, {"method": "PBEsol", "program": "our DFT code", "values": {"magnetic order": "none", "net spin moment": 0.0, "spin moment of Ce": 0.0}, "volume_above_measured_percent": -16.2, "vCPU_hours": 0.9, "longest_run": "Our DFT code, PBEsol single point (16 atoms, 126 k-points, spin-polarised, light settings): 3.0 min on 4 vCPUs (AMD EPYC)"}, {"method": "revPBE", "program": "our DFT code", "qualified_as": {"magnetic order": "undecided"}, "values": {"magnetic order": "ferromagnetic", "net spin moment": 1.98, "spin moment of Ce": 0.55}, "volume_above_measured_percent": -8.9, "vCPU_hours": 9.2, "longest_run": "Our DFT code, revPBE single point, with its SCF unconverged (8 atoms, 189 k-points, spin-polarised, light settings): 10 min on 4 vCPUs (Intel Xeon)"}, {"method": "RPBE", "program": "our DFT code", "qualified_as": {"magnetic order": "undecided"}, "values": {"magnetic order": "ferromagnetic", "net spin moment": 2.22, "spin moment of Ce": 0.61}, "volume_above_measured_percent": -7.8, "vCPU_hours": 4.1, "longest_run": "Our DFT code, RPBE single point (8 atoms, 175 k-points, spin-polarised, light settings): 8.8 min on 4 vCPUs (Intel Xeon)"}], "GGAs with dispersion forces": [{"method": "BEEF-vdW", "program": "VASP 6.6.1", "values": {"magnetic order": "ferromagnetic", "net spin moment": 3.49, "spin moment of Ce": 0.98}, "volume_above_measured_percent": -6.9}, {"method": "optB86b-vdW", "program": "VASP 6.6.1", "qualified_as": {"magnetic order": "undecided"}, "values": {"magnetic order": "ferromagnetic", "net spin moment": 1.69, "spin moment of Ce": 0.48}, "volume_above_measured_percent": -14.7}, {"method": "optB88-vdW", "program": "VASP 6.6.1", "qualified_as": {"magnetic order": "undecided"}, "values": {"magnetic order": "ferromagnetic", "net spin moment": 2.25, "spin moment of Ce": 0.64}, "volume_above_measured_percent": -11.6}, {"method": "PBE+D3", "program": "our DFT code", "values": {"magnetic order": "none", "net spin moment": 0.0, "spin moment of Ce": 0.0}, "volume_above_measured_percent": -17.9, "vCPU_hours": 1.6, "longest_run": "Our DFT code, PBE+D3 single point (16 atoms, 126 k-points, spin-polarised, light settings): 3.3 min on 4 vCPUs (AMD EPYC)"}, {"method": "rev-vdW-DF2", "program": "VASP 6.6.1", "qualified_as": {"magnetic order": "undecided"}, "values": {"magnetic order": "ferromagnetic", "net spin moment": 1.77, "spin moment of Ce": 0.5}, "volume_above_measured_percent": -14.2}, {"method": "revPBE+D3", "program": "our DFT code", "values": {"magnetic order": "none", "net spin moment": 0.0, "spin moment of Ce": 0.0}, "volume_above_measured_percent": -19.8, "vCPU_hours": 1.1, "longest_run": "Our DFT code, revPBE+D3 single point (16 atoms, 126 k-points, spin-polarised, light settings): 3.0 min on 4 vCPUs (AMD EPYC)"}, {"method": "rVV10", "program": "VASP 6.6.1", "qualified_as": {"magnetic order": "undecided"}, "values": {"magnetic order": "ferromagnetic", "net spin moment": 1.99, "spin moment of Ce": 0.57}, "volume_above_measured_percent": -8.8}, {"method": "vdW-DF-cx", "program": "VASP 6.6.1", "qualified_as": {"magnetic order": "undecided"}, "values": {"magnetic order": "ferromagnetic", "net spin moment": 1.13, "spin moment of Ce": 0.32}, "volume_above_measured_percent": -16.8}, {"method": "vdW-DF2", "program": "VASP 6.6.1", "values": {"magnetic order": "ferromagnetic", "net spin moment": 3.37, "spin moment of Ce": 0.97}, "volume_above_measured_percent": 1.4}, {"method": "vdW-DF3-opt2", "program": "VASP 6.6.1", "qualified_as": {"magnetic order": "undecided"}, "values": {"magnetic order": "ferromagnetic", "net spin moment": 1.66, "spin moment of Ce": 0.47}, "volume_above_measured_percent": -14.9}], "meta-GGAs": [{"method": "LAK", "program": "VASP 6.6.1", "qualified_as": {"net spin moment": "in its own antiferromagnetic order"}, "values": {"magnetic order": "antiferromagnetic", "net spin moment": 0.0, "spin moment of Ce": 1.19}, "volume_above_measured_percent": 3.6}, {"method": "MS2", "program": "VASP 6.6.1", "qualified_as": {"magnetic order": "undecided"}, "notes": ["In our tests on magnetic metals, MS2's runs in VASP on one structure settled in states up to 0.17 eV per atom apart."], "values": {"magnetic order": "ferromagnetic", "net spin moment": 3.03, "spin moment of Ce": 0.86}, "volume_above_measured_percent": -12.4}, {"method": "revTPSS", "program": "VASP 6.6.1", "qualified_as": {"magnetic order": "undecided"}, "values": {"magnetic order": "ferromagnetic", "net spin moment": 0.84, "spin moment of Ce": 0.24}, "volume_above_measured_percent": -15.5}, {"method": "r²SCAN", "program": "our DFT code", "qualified_as": {"magnetic order": "undecided", "net spin moment": "in its own antiferromagnetic order"}, "values": {"magnetic order": "antiferromagnetic", "net spin moment": 0.0, "spin moment of Ce": 0.79}, "volume_above_measured_percent": -9.7, "vCPU_hours": 5.8, "longest_run": "Our DFT code, r²SCAN single point with band energies (16 atoms, 320 k-points, bands at 82 k-points, spin-polarised): 9.8 min on 4 vCPUs (Intel Xeon 6975P-C)"}, {"method": "r²SCAN", "program": "VASP 6.6.1", "qualified_as": {"magnetic order": "undecided", "net spin moment": "in its own antiferromagnetic order"}, "values": {"magnetic order": "antiferromagnetic", "net spin moment": 0.0, "spin moment of Ce": 0.8}, "volume_above_measured_percent": -9.5}, {"method": "r²SCAN+D3", "program": "our DFT code", "qualified_as": {"magnetic order": "undecided", "net spin moment": "in its own antiferromagnetic order"}, "values": {"magnetic order": "antiferromagnetic", "net spin moment": 0.0, "spin moment of Ce": 0.73}, "volume_above_measured_percent": -12.7, "vCPU_hours": 8.2, "longest_run": "Our DFT code, r²SCAN+D3 single point (32 atoms, 72 k-points, spin-polarised, light settings): 10 min on 16 vCPUs (Intel Xeon)"}, {"method": "r²SCAN+D4", "program": "our DFT code", "qualified_as": {"magnetic order": "undecided", "net spin moment": "in its own antiferromagnetic order"}, "values": {"magnetic order": "antiferromagnetic", "net spin moment": 0.0, "spin moment of Ce": 0.76}, "volume_above_measured_percent": -11.1, "vCPU_hours": 6.1, "longest_run": "Our DFT code, r²SCAN+D4 single point (8 atoms, 189 k-points, spin-polarised, light settings): 6.9 min on 4 vCPUs (Intel Xeon)"}, {"method": "r²SCAN+rVV10", "program": "our DFT code", "qualified_as": {"magnetic order": "undecided", "net spin moment": "in its own antiferromagnetic order"}, "values": {"magnetic order": "antiferromagnetic", "net spin moment": 0.0, "spin moment of Ce": 0.73}, "volume_above_measured_percent": -12.0, "vCPU_hours": 7.7, "longest_run": "Our DFT code, r²SCAN+rVV10 single point (8 atoms, 189 k-points, spin-polarised, light settings): 5.2 min on 4 vCPUs (Intel Xeon)"}, {"method": "SCAN", "program": "VASP 6.6.1", "values": {"magnetic order": "ferromagnetic", "net spin moment": 4.1, "spin moment of Ce": 1.1}, "volume_above_measured_percent": -10.6}], "hybrid functionals": [{"method": "B3LYP", "program": "our DFT code", "qualified_as": {"magnetic order": "undecided"}, "values": {"magnetic order": "ferromagnetic", "net spin moment": 3.92, "spin moment of Ce": 1.16}, "volume_above_measured_percent": 7.9, "vCPU_hours": 60, "longest_run": "Our DFT code, B3LYP relaxation (16 atoms, 48 k-points, spin-polarised, 6 steps): 76 min on 16 vCPUs (AMD EPYC)"}, {"method": "HSE06", "program": "our DFT code", "values": {"magnetic order": "ferromagnetic", "net spin moment": 4.21, "spin moment of Ce": 1.2}, "volume_above_measured_percent": 3.1, "vCPU_hours": 69, "longest_run": "Our DFT code, HSE06 relaxation (16 atoms, 48 k-points, spin-polarised, 5 steps): 97 min on 16 vCPUs (AMD EPYC)"}, {"method": "HSE06+D3", "program": "our DFT code", "qualified_as": {"magnetic order": "undecided"}, "values": {"magnetic order": "ferromagnetic", "net spin moment": 4.14, "spin moment of Ce": 1.18}, "volume_above_measured_percent": -5.9, "vCPU_hours": 46, "longest_run": "Our DFT code, HSE06+D3 relaxation (16 atoms, 48 k-points, spin-polarised, 6 steps): 59 min on 16 vCPUs (AMD EPYC)"}, {"method": "HSEsol", "program": "our DFT code", "values": {"magnetic order": "ferromagnetic", "net spin moment": 4.14, "spin moment of Ce": 1.18}, "volume_above_measured_percent": -1.0, "vCPU_hours": 52, "longest_run": "Our DFT code, HSEsol relaxation (16 atoms, 48 k-points, spin-polarised, 5 steps): 71 min on 16 vCPUs (AMD EPYC)"}, {"method": "PBE0", "program": "our DFT code", "values": {"magnetic order": "ferromagnetic", "net spin moment": 4.16, "spin moment of Ce": 1.2}, "volume_above_measured_percent": 3.3, "vCPU_hours": 65, "longest_run": "Our DFT code, PBE0 single point (16 atoms, 48 k-points, spin-polarised): 91 min on 16 vCPUs (AMD EPYC)"}, {"method": "r²SCAN0", "program": "our DFT code", "values": {"magnetic order": "ferromagnetic", "net spin moment": 4.36, "spin moment of Ce": 1.24}, "volume_above_measured_percent": 4.3, "vCPU_hours": 112, "longest_run": "Our DFT code, r²SCAN0 relaxation (16 atoms, 48 k-points, spin-polarised, 5 steps): 3.2 h on 16 vCPUs (AMD EPYC)"}, {"method": "r²SCANh", "program": "our DFT code", "values": {"magnetic order": "ferromagnetic", "net spin moment": 4.4, "spin moment of Ce": 1.24}, "volume_above_measured_percent": 1.7, "vCPU_hours": 55, "longest_run": "Our DFT code, r²SCANh relaxation (16 atoms, 48 k-points, spin-polarised, 5 steps): 71 min on 16 vCPUs (AMD EPYC)"}]}, "without_a_value": [{"methods": ["OFR2 in VASP"], "why": "It gave no result. The electrons did not reach self-consistency."}]}